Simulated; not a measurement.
{"formula": "CuGaCl4", "space_group": "P-42c", "property": "Seebeck coefficient against doping and temperature", "of": {"carriers": "holes"}, "method": {"name": "Boltzmann equation at a constant relaxation time, on r²SCAN's bands with spin–orbit coupling", "program": "The DFT code and BoltzTraP2 26.3.1", "known_error": "In our only tests with gaps over 1 eV in r²SCAN, on three oxides and TiCoSb, whose gaps reach 2.2 eV, it fell short of all 14 measured coefficients, typically by a third. Our checks add no k-points between the lines that a note describes, so a value can occasionally be off by several times what they show, above all where many bands cross near an edge, as in a supercell."}, "notes": ["Each mass is that of one parabolic band with as many holes and the same conductivity or Seebeck coefficient.", "The values without an axis are for grains of all orientations side by side.", "While one sign of carrier conducts, the coefficient depends on how the relaxation time changes with energy, and not on its length. The second set of values has scattering in proportion to the density of states, which in doped crystals missed measurements by more, nearly always falling short, and sometimes had the wrong sign.", "Doping only moves the Fermi level in the static crystal's bands, which is crude at 10²¹ per cm³. Phonon drag and polarons are left out, and whether the crystal can be so doped or so heated isn't calculated.", "The remaining notes are on the crystal's structure and ground state.", "r²SCAN puts Cu's and Ag's filled d levels too high, so such a compound's gap is typically 1 to 2 eV too narrow, and can close."], "caution": "Some of these results are doubtful; see the notes after them.", "values": {"net_doping_per_cm3": [1e+18, 1e+19, 1e+20, 1e+21], "seebeck_coefficient_microvolt_per_K": {"300 K": [756, 558, 362, 182], "600 K": [853, 655, 457, 262], "900 K": [887, 688, 490, 292]}, "seebeck_coefficient_with_scattering_by_density_of_states_microvolt_per_K": {"300 K": [666, 467, 270, 85], "600 K": [780, 581, 383, 190], "900 K": [833, 635, 437, 241]}, "seebeck_coefficient_by_axis_microvolt_per_K": {"a": {"300 K": [771, 573, 377, 194], "600 K": [860, 661, 463, 267], "900 K": [890, 691, 493, 294]}, "c": {"300 K": [734, 536, 340, 162], "600 K": [842, 644, 446, 252], "900 K": [882, 683, 485, 287]}}, "conductivity_over_relaxation_time_1e18_per_ohm_m_s": {"300 K": [0.0014, 0.014, 0.14, 1.1], "600 K": [0.00067, 0.0067, 0.067, 0.62], "900 K": [0.00046, 0.0046, 0.046, 0.44]}, "conductivity_over_relaxation_time_by_axis_1e18_per_ohm_m_s": {"a": {"300 K": [0.0013, 0.012, 0.12, 1.0], "600 K": [0.00064, 0.0064, 0.064, 0.6], "900 K": [0.00045, 0.0045, 0.045, 0.43]}, "c": {"300 K": [0.0018, 0.018, 0.17, 1.3], "600 K": [0.00073, 0.0073, 0.072, 0.66], "900 K": [0.00048, 0.0048, 0.048, 0.46]}}, "fermi_level_below_the_valence_band_top_eV": {"300 K": [-0.17, -0.11, -0.05, 0.01], "600 K": [-0.42, -0.3, -0.18, -0.06], "900 K": [-0.68, -0.5, -0.32, -0.14]}, "conductivity_mass_in_electron_masses": {"300 K": [20, 20, 20, 26], "600 K": [42, 42, 42, 45], "900 K": [61, 61, 61, 64]}, "seebeck_mass_in_electron_masses": {"300 K": [7.6, 7.6, 7.7, 8.2], "600 K": [8.1, 8.1, 8.1, 8.0], "900 K": [7.0, 7.0, 7.0, 6.9]}, "highest_power_factor_over_relaxation_time_1e10_W_per_m_K2_s": {"300 K": 3.6, "600 K": 4.3, "900 K": 3.8}, "doping_at_that_power_factor_per_cm3": {"300 K": 1e+21, "600 K": 1e+21, "900 K": 1e+21}, "seebeck_coefficient_at_that_power_factor_microvolt_per_K": {"300 K": 182, "600 K": 262, "900 K": 292}, "gap_of_these_bands_eV": 2.27}, "structure": {"cell": {"a": 5.43, "c": 10.141}, "sites": [["Cu", "2e", 0, 0, 0], ["Ga", "2b", 0.5, 0, 0.25], ["Cl", "8n", 0.2358, 0.2665, 0.6261]], "relaxed_in": "r²SCAN", "starting_structure": "a measured one from the Crystallography Open Database"}, "ground_state": {"method": "r²SCAN", "program": "dft", "energy_above_hull_meV_per_atom": 0, "magnetic_order": "none"}, "notes_on_the_results": {"notes": ["The holes are so heavy that they may hop rather than move in bands, which the calculation assumes.", "The bands have a gap of 2.27 eV, against a gap of 2.32 eV without spin–orbit coupling.", "Within 0.3 eV of their top, the valence bands have maxima at M (one valley), at Γ (one valley, 0.05 eV lower), at A (one valley, 0.07 eV lower), at M (one valley, shared by 2 bands, 0.12 eV lower) and further off at other points. Valleys with a barrier of under 15 meV between them count as one. Where two bands cross, the interpolation can make the crossing look like a valley.", "The sums count the calculated bands' states within 1.2 eV of the band edges, with BoltzTraP2's limit on the Fermi function's argument (fd._FD_XMAX) set to 60. For the second set, our script finds the mean squared velocity at each energy in bins of 0.005 meV, on up to eight randomly shifted k-meshes.", "BoltzTraP2 interpolated the bands from 261 k-points that symmetry leaves distinct, and misses further points near the edges by about 1 meV. The crystal's lattice planes lie up to 10.1 Å apart, so each k-point near a band edge was put on a line of 16 across the zone, at right angles to those planes. As a check, the sums were repeated with lines of half as many, and with a Fourier series that is smoother from one line to the next, each time with other random shifts. That changes the given tables of Seebeck coefficients and conductivities by 5% or less, with a coefficient's size taken as at least 86 μV/K and at most 500.", "The highest power factor is sought among the dopings of 10¹⁷ to 10²¹ per cm³ that give the coefficient the carriers' own sign, and leave the Fermi level within 0.5 eV of the gap. At 300, 600 and 900 K it is still rising at one of those limits."]}, "run_times": {"this_property": ["r²SCAN+SOC single point with band energies, 3 runs (12 atoms, 36 k-points): from 16 s (bands at 24 k-points) to 28 s (bands at 57 k-points) on 16 vCPUs (AMD EPYC), summing to 61 s.", "r²SCAN+SOC single point with band energies (12 atoms, 36 k-points, bands at 209 k-points): 88 s on 16 vCPUs (Intel Xeon).", "BoltzTraP2, band interpolation and Boltzmann transport, 3 runs (12 atoms, 24 bands): from 23 s (141 irreducible k-points) to 29 s (261 irreducible k-points) on 4 vCPUs (AMD EPYC), summing to 80 s.", "BoltzTraP2, band interpolation and search for valleys (12 atoms, 24 bands, 58 irreducible k-points): 3 s on 4 vCPUs (AMD EPYC).", "Together these used 45 vCPU-minutes."]}}